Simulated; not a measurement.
{"formula": "K2MnCrCl6", "space_group": "I4/m", "property": "magnetic ordering temperature, exchange couplings and magnons", "method": {"name": "r²SCAN+U+rVV10 (U = 1.7 eV on Mn and 1 eV on Cr) fit to collinear orders' energies, with a classical Monte Carlo", "program": "The DFT code and UppASD 6.0.2", "known_error": "On oxides and fluorides with a U it was mostly too low, and came within a quarter of the measured ordering temperature for 7 of 9 in our first test but only 1 of 11 in a second, where it gave 0.1 to 2 times the measured one, and it was far too high for a ferromagnetic iodide."}, "notes": ["The couplings are from the energies of collinear orders, with the relaxed crystal held. 14 runs were made, in cells of up to 20 atoms. The k-meshes have 24 to 64 points.", "The magnons are from linear spin-wave theory without anisotropy.", "The Curie–Weiss temperature is much rougher than an ordering temperature, and can have the wrong sign where couplings compete.", "A coupling's neighbours are the number of such pairs that an atom of its first site has, on average.", "With a U the couplings and magnons may still be too strong. Classical spins order too low, which can hide that in the temperature.", "The remaining notes are on the crystal's structure and ground state.", "In our tests on five chlorides and bromides, the gap in r²SCAN with a U was up to 1.5 eV too narrow.", "r²SCAN+U+rVV10 can choose the wrong magnetic order, or give one to a crystal that really has none."], "values": {"neel_temperature_K": 74, "mean_field_temperature_K": 104, "curie_weiss_temperature_K": 18, "model_keeps_the_order": true, "magnon_bandwidth_meV": 19, "fastest_magnon_speed_km_per_s": 3.8, "slowest_magnon_speed_km_per_s": 3.0, "mean_spins_with_what_they_induce_μB": {"Mn": 5.0, "Cr": 4.0}, "chief_couplings": [{"pair": "Mn–Cr", "distance_Å": 4.79, "neighbours": 4, "spins": "parallel", "J_meV": 3.93}, {"pair": "Mn–Cr", "distance_Å": 5.28, "neighbours": 2, "spins": "opposed", "J_meV": -5.66}, {"pair": "Mn–Mn", "distance_Å": 6.78, "neighbours": 4, "spins": "parallel", "J_meV": -0.09}, {"pair": "Mn–Mn", "distance_Å": 7.13, "neighbours": 8, "spins": "opposed", "J_meV": -0.12}, {"pair": "Cr–Cr", "distance_Å": 6.78, "neighbours": 4, "spins": "parallel", "J_meV": 0.29}, {"pair": "Cr–Cr", "distance_Å": 7.13, "neighbours": 8, "spins": "opposed", "J_meV": 0.25}]}, "structure": {"cell": {"a": 6.779, "c": 10.567}, "sites": [["K", "4d", 0, 0.5, 0.25], ["Mn", "2a", 0, 0, 0], ["Cr", "2b", 0, 0, 0.5], ["Cl", "4e", 0, 0, 0.2355], ["Cl", "8h", 0.1956, 0.3198, 0]], "relaxed_in": "r²SCAN+U+rVV10 (U = 1.7 eV on Mn and 1 eV on Cr)", "starting_structure": "a calculated one from the Alexandria database"}, "ground_state": {"method": "r²SCAN+U+rVV10", "program": "dft", "energy_above_hull_meV_per_atom": 19, "magnetic_order": "antiferromagnetic"}, "notes_on_the_results": {"notes": ["They are fitted to E = −Σ J e·e over pairs of unit vectors, so a positive J favours parallel spins. There are 7 couplings, out to 8.6 Å, which take in those of longer bonds. Of the couplings, 1 is too small to tell from none, and taken as none. The fit misses the energies by 0.08 meV per spin, where those energies span 27 meV per spin.", "All of one atom's couplings add up to: Mn +27.6, Cr +26.2 meV. In such a sum each counts as positive where it favours this order. In the model, parallel spins lie 11 meV per spin above this order, with the structure held.", "In the model this order is stable against every small turn, so no spiral, canting or other order lies lower.", "With the same couplings, quantum spins that all had one S would have mean-field and Curie–Weiss temperatures (S + 1)/S times as large as these classical ones. But the model's moments differ in size, and if the real spins do too, no such factor holds."]}, "run_times": {"this_property": ["r²SCAN+U+rVV10 single point, 12 runs (20 atoms, spin-polarised): from 9 s (36 k-points) to 20 s (30 k-points) on 16 vCPUs, summing to 2.9 min.", "r²SCAN+U+rVV10 single point, 2 runs (10 atoms, 4×4×4 k-mesh, spin-polarised): 12 s each on 4 vCPUs (Intel Xeon).", "UppASD, classical Heisenberg Monte Carlo temperature scan with the model's ground state and spin waves (4 spins and 36 couplings per cell, supercells of some thousands of spins): 28 s on 16 vCPUs (AMD EPYC).", "Together these used 55 vCPU-minutes."]}}